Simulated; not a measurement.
{"formula": "WO2", "space_group": "P2_1/c", "property": "relaxed structure and ground state", "method": {"name": "rev-vdW-DF2", "program": "VASP 6.6.1", "in_general": "The crystal is relaxed with density functional theory in VASP, a plane-wave PAW code, using rev-vdW-DF2, a nonlocal van der Waals functional, with spin. DFT starts from a learned potential's guess (PET-MAD or PET-OMat) where that lies near the starting structure, and from the starting structure too where the guess goes far. A few collinear magnetic orders are tried wherever a moment survives, and the relaxation keeps the starting symmetry unless such an order lowers it. All this is at 0 K, for perfectly ordered crystals, without zero-point energy, spin–orbit coupling or a Hubbard U. VASP gives the energies, forces and stresses, and our own optimiser moves the atoms and the cell, with the stress corrected for the finite cutoff."}, "values": {"volume_Å3_per_atom": 11.21, "density_g_per_cm3": 10.66, "formation_energy_eV_per_atom": -2.078, "band_gap_eV": 0.0, "magnetic_order": "none"}, "structure": {"cell": {"a": 5.586, "b": 4.924, "c": 5.683, "beta": 120.63}, "sites": [["W", "4e", 0.2304, 0.0065, 0.2164], ["O", "4e", 0.1134, 0.7202, 0.3785], ["O", "4e", 0.3905, 0.1985, 0.5934]], "relaxed_in": "rev-vdW-DF2", "starting_structure": "a guess that was made from an entry of the Crystallography Open Database, and that a learned potential may have relaxed", "before_relaxation": {"space_group": "P2_1/c", "cell": {"a": 5.564, "b": 4.899, "c": 5.664, "beta": 120.44}, "sites": [["W", "4e", 0.2309, 0.0088, 0.2162], ["O", "4e", 0.1138, 0.7212, 0.3793], ["O", "4e", 0.3901, 0.1981, 0.5916]]}}, "notes_on_the_results": {"notes": ["Relaxed WO₂: space group P2_1/c, 12 atoms in the primitive cell, 11.21 Å³ per atom, 10.66 g/cm³", "Neighbours: W has 6 O at 1.97 to 2.08 Å and 1 W at 2.50 Å [WO₆ octahedron, angles 84 to 103°]. O1 has 3 W (1 at 1.97, 1 at 2.01 and 1 at 2.02 Å). O2 has 3 W (1 at 2.01 and 2 at 2.08 Å).", "Formation energy: −2.078 eV per atom, from bcc W (space group Im-3m) and O₂ molecules.", "Magnetism: no moments. No lower state came from starting with parallel or opposed spins.", "Band gap (rev-vdW-DF2): none, so it is a metal. Its electrons could fill whole bands, but these overlap the next by at least 0.90 eV. The density of states at the Fermi level, averaged over about 0.1 eV, is 0.15 per eV per atom."]}, "run_times": {"this_calculation": ["The learned potential PET-MAD, first guess at the structure, which DFT may not use (12 atoms): 10 s on 4 vCPUs (Intel Xeon).", "VASP, rev-vdW-DF2 single point, 7 runs (12 atoms): from 59 s (32 k-points, spin-polarised, light settings) to 2.4 min (96 k-points, spin-polarised, light settings) on 16 vCPUs (AMD EPYC), summing to 12 min.", "VASP, rev-vdW-DF2 single point, 2 runs (24 atoms, 48 k-points, spin-polarised, light settings): 2.3 min each on 32 vCPUs (Intel Xeon).", "The learned potential PET-OMat, finite-difference Hessian to precondition DFT's relaxation, 2 runs (12 atoms): 7 to 13 s each on 4 vCPUs (Intel Xeon).", "VASP, rev-vdW-DF2 relaxation, 2 runs (12 atoms): 5.5 min (150 k-points, 6 steps) and 7.2 min (320 k-points, 3 steps) on 16 vCPUs.", "VASP, rev-vdW-DF2 single point with band energies (12 atoms, 320 k-points, bands at 226 k-points): 9.9 min on 16 vCPUs (Intel Xeon).", "Together these used 12 vCPU-hours."]}}